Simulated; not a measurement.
{"formula": "YRh4Sn", "space_group": "F-43m", "property": "Mössbauer parameters", "of": {"nucleus": "119Sn"}, "method": {"name": "r²SCAN", "program": "dft", "known_error": "In our tests its isomer shifts missed 27 measured ones by 0.12 mm/s on average, and its splittings were typically a quarter off, and too large for tin(II)."}, "notes": ["The parameters are for atoms at rest. Velocities are for the γ ray of 23.87 keV.", "The isomer shift is against CaSnO₃ or SnO₂, from the density at the nucleus by a straight line that is fitted to the measured shifts of 27 sites. How well it ranks similar crystals hasn't been tested.", "The values leave out spin–orbit coupling."], "values": {"sites": {"Sn": {"isomer_shift_mm_per_s": 1.91, "quadrupole_splitting_mm_per_s": 0}}}, "structure": {"cell": {"a": 7.417}, "sites": [["Y", "4a", 0, 0, 0], ["Rh", "16e", 0.6239, 0.6239, 0.6239], ["Sn", "4c", 0.25, 0.25, 0.25]], "relaxed_in": "r²SCAN", "starting_structure": "a calculated one from the Alexandria database"}, "ground_state": {"method": "r²SCAN", "program": "dft", "energy_above_hull_meV_per_atom": 92, "magnetic_order": "none"}, "notes_on_the_results": {"notes": ["By Löwdin's projections, Sn's valence shell holds 1.40 s and 2.59 p electrons. These counts move charge from anions to cations, so they compare only between sites with like neighbours, and to about 0.03 electron. In a few test crystals an s electron was worth about +3.6 mm/s of shift, and a p electron −0.4."]}, "run_times": {"this_property": ["r²SCAN single point with electric field gradients, 2 runs (6 atoms): 13 s (12×12×12 k-mesh) and 22 s (16×16×16 k-mesh) on 4 vCPUs (AMD EPYC).", "r²SCAN single point (6 atoms, 1,024 k-points): 12 s on 4 vCPUs (AMD EPYC).", "Together these used 3.1 vCPU-minutes."]}}